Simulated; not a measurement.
{"formula": "Y4PSe3", "space_group": "Cmmm", "property": "plasma frequency and Fermi velocity", "method": {"name": "r²SCAN", "program": "The DFT code and BoltzTraP2 26.3.1", "known_error": "In our tests on 28 metals, its plasma frequencies missed the measured ones by 13% in the median and were mostly too high, most of all in the magnets Fe and FeSn, at 1.7 and 2.6 times the measured."}, "notes": ["BoltzTraP2 interpolated the bands from 1233 irreducible k-points. The sums over the Fermi surface are at 300 K, without spin–orbit coupling. The plasma frequency is Drude's, unscreened. All electrons are taken to have one mean free path λ, which isn't calculated. Correlations that make electrons heavier are left out."], "caution": "The crystal's structure or ground state is in some doubt; see the notes after the results.", "structure": {"cell": {"a": 8.19, "b": 11.502, "c": 4.034}, "sites": [["Y", "4g", 0.27, 0, 0], ["Y", "4j", 0, 0.2624, 0.5], ["P", "2c", 0.5, 0, 0.5], ["Se", "2d", 0, 0, 0.5], ["Se", "4e", 0.25, 0.25, 0]], "relaxed_in": "r²SCAN", "starting_structure": "a calculated one from the Alexandria database"}, "values": {"plasma_frequency_eV": 3.84, "rms_fermi_velocity_1e5_m_per_s": 6.03, "resistivity_times_mean_free_path_1e-16_ohm_m2": 21.4, "lowest_plasma_frequency_eV": 3.49, "highest_plasma_frequency_eV": 4.02, "resistivity_times_mean_free_path_along_best_axis_1e-16_ohm_m2": 19.7, "resistivity_times_mean_free_path_along_worst_axis_1e-16_ohm_m2": 25.4}, "ground_state": {"method": "r²SCAN", "program": "dft", "energy_above_hull_meV_per_atom": 0, "magnetic_order": "none"}, "notes_on_the_results": {"notes": ["The plasma frequency is 4.02 eV along c, 3.97 along b and 3.49 along a, with a root mean square of 3.84. On their own k-mesh, these sums have 0.37 states per eV and atom at the Fermi level.", "The resistivity times λ is 19.7 × 10⁻¹⁶ Ω m² along b, 19.9 along c and 25.4 along a, with a harmonic mean of 21.4.", "The remaining notes are on the crystal's structure and ground state.", "Learned potentials relaxed some other structures of this formula and put them higher, and DFT didn't calculate them, so one may still be lower."]}, "run_times": {"this_property": ["r²SCAN single point with band energies (8 atoms, 240 k-points, bands at 74 k-points): 19 s on 4 vCPUs (AMD EPYC).", "r²SCAN single point with band energies, 6 runs (8 atoms, 240 k-points): from 10 s (bands at 185 k-points) to 21 s (bands at 1,233 k-points) on 16 vCPUs (AMD EPYC), summing to 93 s.", "BoltzTraP2, band interpolation and Boltzmann transport, 4 runs (8 atoms, 4 bands): from 3 s (74 irreducible k-points) to 7 s (1,233 irreducible k-points) on 4 vCPUs (AMD EPYC), summing to 17 s.", "Together these used 27 vCPU-minutes."]}}